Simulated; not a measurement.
{"formula": "C24H18N10O10", "space_group": "P-1", "property": "effective masses", "method": {"name": "r²SCAN+rVV10 without spin–orbit coupling or phonons, as the bare bands' conductivity masses, averaged over each edge's carriers at 300 K", "program": "The DFT code and BoltzTraP2 26.3.1"}, "notes": ["A carrier's mass is the harmonic mean over directions.", "The distance to the next band is the least at one k-point, among the states within 0.1 eV of the edge.", "A density-of-states mass gives the effective density of states at 300 K, and can lie under the conductivity mass where a band isn't parabolic.", "Values are capped at 50 mₑ. A heavier mass is only rough, and the interpolation's noise can make it far too light.", "Coordinates of k are in the reciprocal axes of the conventional cell."], "caution": "The crystal's structure or ground state is in some doubt; see the notes after the results.", "values": {"electron_mass_mₑ": 4.7, "electron_masses_by_direction_mₑ": {"at 2° from c": 2.5, "normal to the bc plane": 6.2, "at 11° from the normal to the ac plane": 13}, "electron_density_of_states_mass_mₑ": 4.5, "effective_density_of_conduction_states_at_300_K_per_cm3": 2.4e+20, "conduction_bottom_at": "zone-boundary point k = (0, 0.5, −0.5)", "distance_to_the_next_conduction_band_eV": 0.03, "hole_mass_mₑ": "over 50", "hole_masses_by_direction_mₑ": {"at 9° from a": "over 50", "at 16° from b": "over 50", "normal to the ab plane": "over 50"}, "hole_density_of_states_mass_mₑ": 18, "effective_density_of_valence_states_at_300_K_per_cm3": 1.9e+21, "valence_top_at": "zone-boundary point k = (0.5, 0, −0.5)", "distance_to_the_next_valence_band_eV": 0.59}, "structure": {"cell": {"a": 6.463, "b": 7.709, "c": 12.743, "alpha": 103.37, "beta": 98.48, "gamma": 97.39}, "sites": [["C", "2i", -0.0033, 0.0015, 0.2988], ["C", "2i", 0.0141, 0.5528, 0.744], ["C", "2i", 0.0605, 0.0507, 0.8141], ["C", "2i", 0.0523, 0.8455, 0.119], ["C", "2i", 0.0917, 0.4912, 0.3639], ["C", "2i", 0.1761, 0.9438, 0.3433], ["C", "2i", 0.2335, 0.7923, 0.1664], ["C", "2i", 0.263, 0.3243, 0.1923], ["C", "2i", 0.2968, 0.8418, 0.2802], ["C", "2i", 0.2956, 0.4508, 0.3844], ["C", "2i", 0.3611, 0.6776, 0.0989], ["C", "2i", 0.3822, 0.3636, 0.297], ["H", "2i", -0.0026, 0.8104, 0.0312], ["H", "2i", 0.02, 0.5596, 0.4299], ["H", "2i", 0.0955, 0.9189, 0.6508], ["H", "2i", 0.1715, 0.5196, 0.7633], ["H", "2i", 0.1359, 0.6259, 0.9559], ["H", "2i", 0.3257, 0.2563, 0.1225], ["H", "2i", 0.3532, 0.5142, 0.9468], ["H", "2i", 0.4382, 0.8015, 0.3177], ["H", "2i", 0.4628, 0.6741, 0.6887], ["O", "2i", 0.1936, 0.1328, 0.5144], ["O", "2i", 0.2758, 0.0177, 0.9662], ["O", "2i", 0.3217, 0.8841, 0.5046], ["O", "2i", 0.3548, 0.911, 0.8072], ["O", "2i", 0.4631, 0.345, 0.8572], ["N", "2i", 0.0685, 0.3656, 0.1711], ["N", "2i", 0.2357, 0.9907, 0.4628], ["N", "2i", 0.2449, 0.9896, 0.8664], ["N", "2i", 0.2747, 0.6001, 0.9943], ["N", "2i", 0.4018, 0.4978, 0.4949]], "relaxed_in": "r²SCAN+rVV10", "starting_structure": "a measured one from the Crystallography Open Database"}, "ground_state": {"method": "r²SCAN+rVV10", "program": "dft", "energy_above_hull_meV_per_atom": 435, "magnetic_order": "none"}, "notes_on_the_results": {"notes": ["Holes, whose edge lies at the zone-boundary point k = (0.5, 0, −0.5): 100 mₑ at 9° from a, 290 at 16° from b and 3400 normal to the ab plane, with a harmonic mean of 220. Their density-of-states mass, with all bands and valleys, is 17.9 mₑ. At the edge's own wavevector, the next band lies 0.64 eV lower. Among the states within 0.1 eV of the edge, that vertical distance falls to about 0.59 eV.", "The remaining notes are on the crystal's structure and ground state.", "Its volume ends 8% smaller than in the measured structure from which it began. The calculation leaves out thermal and zero-point expansion.", "In our tests on crystals of molecules, so narrow a gap in r²SCAN+rVV10 was typically 25 to 40% narrower than HSE06's, which may itself be too narrow."], "on_the_method": {"known_error": "We have no test on crystals of molecules or on bands as narrow as its electrons' and holes', whose masses depend strongly on the functional, and whose real carriers often hop as small polarons."}}, "run_times": {"this_property": ["r²SCAN+rVV10 single point with band energies, 5 runs (62 atoms, 24 k-points): from 17 s (bands at 55 k-points) to 1.9 min (bands at 320 k-points) on 16 vCPUs, summing to 5.9 min.", "BoltzTraP2, band interpolation and Boltzmann transport (62 atoms, 6 bands, 492 irreducible k-points): 4 s on 4 vCPUs (Intel Xeon).", "Together these used 95 vCPU-minutes."]}}